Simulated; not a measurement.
{"formula": "CuSiP2", "space_group": "I-42d", "property": "relaxed structure and formation energy", "method": {"name": "r²SCAN", "program": "dft", "known_error": "On compounds other than oxides and halides in our tests, it missed measured formation enthalpies by 0.06 eV per atom and volumes by 1.6% on average. Its competing phases and elements may have used any of our builds. Put on one zero, their energies agreed within 0.13 meV per atom in nine of ten, but about one magnetic run in fifty ended in another state."}, "notes": ["A learned potential took the relaxation's first steps, and DFT finished it. No distortion of lower symmetry was looked for, except any that an order of spins or orbitals brings, so the crystal may be unstable against one.", "The hull is built from a list of measured and predicted phases of these elements, in the same method. Most of those were relaxed by a learned potential and then loosely by DFT, which in a few left the potential's cell as it was.", "In our tests the cohesive energies of 22 transition metals missed by 0.4 eV per atom on average, and a compound carries its elements' errors in proportion.", "The states at the Fermi level are averaged over about 0.1 eV.", "The formation energy is relative to fcc Cu, diamond Si and black P (measured enthalpies usually start from red P or else from white P, which lies higher).", "Our list of phases has no other structure of this formula, so none was compared."], "values": {"formation_energy_eV_per_atom": -0.174, "energy_above_hull_meV_per_atom": 68, "cohesive_energy_eV_per_atom": 4.01, "band_gap_eV": 0.0, "states_at_fermi_level_per_eV_per_atom": 0.59, "unenhanced_sommerfeld_coefficient_mJ_per_K2_per_mol_of_atoms": 1.38, "density_g_per_cm3": 3.6, "volume_Å3_per_atom": 17.73, "magnetic_order": "none", "dimensions_of_bonding": 3, "is_polar": false, "nearest_neighbours_Å": {"Cu–P": 2.25, "Si–P": 2.26}, "neighbours": {"Cu": "4 P at 2.25 Å [CuP₄ tetrahedron]", "Si": "4 P at 2.26 Å [SiP₄ tetrahedron]", "P": "2 Cu at 2.25 Å and 2 Si at 2.26 Å"}, "shortest_distances_of_other_pairs_Å": {"Cu–Cu": 3.67, "Cu–Si": 3.67, "Si–Si": 3.67}, "lowest_mixture_of_other_formulas": [{"formula": "CuSi2P3", "space_group": "Cc", "share_of_atoms": 0.75, "formation_energy_eV_per_atom": -0.275, "structure_is_from": "Alexandria"}, {"formula": "Cu2P", "space_group": "Fm-3m", "share_of_atoms": 0.125, "formation_energy_eV_per_atom": -0.123, "structure_is_from": "Alexandria"}, {"formula": "CuP2", "space_group": "P2_1/c", "share_of_atoms": 0.125, "formation_energy_eV_per_atom": -0.169, "structure_is_from": "the Materials Project"}], "energy_above_that_mixture_meV_per_atom": 68}, "structure": {"cell": {"a": 5.259, "c": 10.255}, "sites": [["Cu", "4a", 0, 0, 0], ["Si", "4b", 0, 0, 0.5], ["P", "8d", 0.2485, 0.25, 0.125]], "relaxed_in": "r²SCAN", "before_relaxation": {"source": "a calculated one from the Alexandria database", "space_group": "I-42d", "cell": {"a": 5.293, "c": 10.336}, "sites": [["Cu", "4a", 0, 0, 0], ["Si", "4b", 0, 0, 0.5], ["P", "8d", 0.2494, 0.25, 0.125]]}}, "notes_on_the_results": {"notes": ["Through its 4 P, Cu shares corners with 4 Cu (Cu–P–Cu 109°) and 8 Si. Through its 4 P, Si shares corners with 8 Cu and 4 Si (Si–P–Si 108°).", "No lower state came from starting with parallel or opposed spins. The first, coarse run had moments, which died in the relaxation."]}, "run_times": {"relaxation_and_ground_state": ["The learned potential PET-MAD, first guess at the structure, which DFT may not use (8 atoms): 11 s on 4 vCPUs (AMD EPYC).", "r²SCAN single point, 7 runs (8 atoms): from 7 s (256 k-points, light settings) to 15 s (600 k-points) on 4 vCPUs, summing to 80 s.", "r²SCAN single point, 4 runs (16 atoms, 128 k-points, spin-polarised, light settings): 9 to 14 s each on 16 vCPUs, summing to 50 s.", "r²SCAN relaxation, 2 runs (8 atoms, 245 k-points, spin-polarised, 5 steps): 12 to 14 s each on 16 vCPUs (AMD EPYC).", "r²SCAN single point with band energies (8 atoms, 400 k-points, bands at 153 k-points): 31 s on 4 vCPUs (AMD EPYC).", "Together these used 28 vCPU-minutes."]}}